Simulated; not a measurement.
{"formula": "BiOBr", "space_group": "P4/nmm", "property": "the optical frequencies, with the atoms that move in each", "method": {"name": "lattice dynamics at Γ, starting from the crystal as relaxed in PBE", "program": "our DFT code", "run_in": "PBE", "as_run": ["Our DFT code calculated the vibrations at Γ by perturbation theory in PBE, for the relaxed crystal."], "in_general": "The harmonic frequencies at the zone centre of the primitive cell are calculated in the ground state's own method and magnetic order, for a metal or an insulator. They leave out the longitudinal shift, anharmonicity and the rest of the zone, so they can't show that a crystal is stable. Against 15 or more crystals' measurements, r²SCAN's and HSE06's highest frequency was typically 2 or 3% off, more if soft. Our DFT code gives the force constants, or VASP the forces on displaced atoms, from which our own scripts take them. The scripts impose the crystal's symmetry and the acoustic sum rule, and find the modes."}, "notes": ["Our DFT code calculated the vibrations at Γ by perturbation theory in PBE, for the relaxed crystal."], "structure": {"origin_choice": 2, "cell": {"a": 3.948, "c": 9.459}, "sites": [["Bi", "2c", 0.25, 0.25, 0.1339], ["O", "2a", 0.75, 0.25, 0], ["Br", "2c", 0.25, 0.25, 0.6953]], "relaxed_in": "PBE", "starting_structure": "a measured one from the Crystallography Open Database"}, "values": {"lowest_optical_vibration_at_Γ_in_cm⁻¹": 48, "highest_vibration_at_Γ_without_the_longitudinal_shift_in_cm⁻¹": 464}, "notes_on_the_results": {"notes": ["Optical vibrations at Γ in cm⁻¹, each with the element that has the largest share of its kinetic energy: 48 (×2, 71% Br), 54 (×2, 52% Bi), 68 (×2, 52% Br), 95 (88% Br), 109 (74% Br), 157 (88% Bi), 257 (×2, 94% O), 361 (100% O), 414 (×2, 100% O), 464 (94% O). In a polar crystal these are the transverse frequencies.", "Each element's frequency in cm⁻¹, if one of its atoms moved in every primitive cell, all in step, with the other atoms held, as a root mean square over sites and directions: Bi 92, O 365 and Br 77. That leaves out the forces between an atom and its own copies, the nearest 3.9 Å away, so an atom that moved alone could be far faster. The root mean square of all the frequencies at Γ, with the three acoustic ones as zero, is 222 cm⁻¹."]}, "run_times": {"this_calculation": ["Our DFT code, PBE DFPT Γ-point phonons with their ground state (6 atoms, 100 k-points): 27 s on 4 vCPUs (AMD EPYC)."]}}